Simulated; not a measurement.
{"formula": "W5Al", "space_group": "Cmmm", "property": "electric field gradients and quadrupole couplings", "method": {"name": "r²SCAN", "program": "dft", "known_error": "In our tests on 74 crystals, 83 quadrupole couplings of various elements lay typically 10% from the measured ones, and within 25% four times in five, though small ones can be far off."}, "notes": ["The gradients are for atoms at rest. Vzz is the tensor's principal value of largest size. A coupling is the size of eQVzz/h, for the isotope's tabulated quadrupole moment Q (Stone, IAEA, INDC(NDS)-0833, 2021). A site's number counts its element's sites in the structure's order.", "Spin–orbit coupling is left out, which can move the gradients at and beside W. In our tests it moved some heavy elements' by next to nothing, and Bi's in Bi₂Se₃ by over half.", "We haven't compared a gradient at W1, W2 and W3 with measurement, so the known error doesn't cover it."], "caution": "Some of these results are doubtful; see the notes after them.", "values": {"sites": {"W1": {"Vzz_1e21_V_per_m2": -25.6, "asymmetry": 0.48}, "W2": {"Vzz_1e21_V_per_m2": 3.5, "asymmetry": 0.49}, "W3": {"Vzz_1e21_V_per_m2": -8.25, "asymmetry": 0.19}, "Al": {"Vzz_1e21_V_per_m2": -0.6, "asymmetry": 0.52, "Vzz_axis": "along c", "isotope": "27Al", "quadrupole_coupling_size_MHz": 2.12, "highest_NQR_line_MHz": 0.607}}}, "structure": {"cell": {"a": 3.176, "b": 13.302, "c": 4.459}, "sites": [["W", "2a", 0, 0, 0], ["W", "4i", 0, 0.3382, 0], ["W", "4j", 0, 0.171, 0.5], ["Al", "2c", 0.5, 0, 0.5]], "relaxed_in": "r²SCAN", "starting_structure": "a calculated one from the Alexandria database"}, "ground_state": {"method": "r²SCAN", "program": "dft", "energy_above_hull_meV_per_atom": 96, "magnetic_order": "none"}, "notes_on_the_results": {"notes": ["By Löwdin's projections, Al's p orbital along the axis of Vzz holds 0.89 electrons, and the two across it 0.84 each on average. These counts move charge from anions to cations, so they compare only between sites with like neighbours, and to about 0.03 electron. In our tests an imbalance of under 0.2 electron followed the gradient poorly.", "At W1, W2 and W3, a coarser mesh of k-points may change the gradient by up to a quarter, or by 0.04 × 10²¹ V/m² where it is small."]}, "run_times": {"this_property": ["r²SCAN single point with electric field gradients (6 atoms, 4,500 k-points): 14 s on 16 vCPUs (AMD EPYC).", "r²SCAN single point with electric field gradients (6 atoms, 1,980 k-points): 25 s on 4 vCPUs (AMD EPYC).", "r²SCAN single point (6 atoms, 972 k-points): 17 s on 4 vCPUs (AMD EPYC).", "Together these used 6.5 vCPU-minutes."]}}